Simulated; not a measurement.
{"property": "hyperfine couplings of a paramagnetic defect, as ESR and ENDOR would see them", "host": "β-Si₃N₄", "formula": "Si3N4", "defect": "C on a site of Si next to O on a site of N", "symbol": "C_Si–O_N", "charge": 0, "spin_S": "1/2", "lies_on": "site 1 of N's 2 kinds (3 Si at a mean 1.73 Å in the crystal)", "method": "Every coupling is calculated by DFT, and not measured, in the plane-wave PAW program VASP 6.6.1 (a patched build), with the tensors as in Szász, Hornos, Marsman and Gali (Phys. Rev. B 88, 075202). Each is under its method's name: the screened hybrid HSE06; DD-PBE0, an unscreened hybrid with a share of 1/ε∞ = 0.248 of exact exchange (with ε∞ from r²SCAN in our DFT code); the meta-GGA r²SCAN; or the GGA PBEsol. With less exact exchange a trapped carrier tends to spread further. The cell has 168 sites, on r²SCAN's lattice from our DFT code, with the Γ point alone, a cutoff of 400 eV and the PAW files C, N, O and Si_GW. The starting structure and the spin came from an earlier search over sites, shapes and spins, in r²SCAN and HSE06 in our DFT code. HSE06 relaxed it at that spin, aiming at forces under 0.05 eV/Å. Each method was then made self-consistent at that one structure and spin, from HSE06's orbitals. The contact term includes VASP's perturbative term for the core's polarisation at C, N and O, which VASP finds with a GGA's potential in every method. It leaves out the frozen core's polarisation at Si. The calculation is scalar-relativistic, with no spin–orbit coupling, and so has no g shift and no orbital term. It has no vibrations either. Nuclear spins, moments and abundances are from EasySpin's table, after Stone (IAEA INDC(NDS)-0658 and 0650).", "lab_check": "For nuclei other than transition-metal guests' own, the method passed its check against 73 measured couplings of 45 centres: HSE06's median error in a coupling's size was 7%, with 65 within 30%. DD-PBE0's was 7%, r²SCAN's 10% and PBEsol's 19%. HSE06's median error in 16 measured quadrupole couplings' sizes was 8%, and 58 of 71 centres had the point group of their source's model. Signs weren't checked, and many of the measured values were read from abstracts or from others' tables. Another 8 measured centres have no finished calculation.", "known_error": "In tests in HSE06 on a few centres, the largest coupling of the atom with the most spin changed by up to 7% in a cell twice as large (5 centres, in SiC, AlN, Si₃N₄ and HfO₂), by up to 3% with a higher cutoff and finer grids (9 centres), and by under 1% when relaxed further (10). In the first two of those tests, weaker couplings changed by up to 11% and 6%. All of those were at the Γ point. For five more centres in smaller cells of InGaZnO₄, In₂O₃ and ZnO, three of them at a mean-value point, the higher cutoff and finer grids changed none by over 4%. In narrower gaps the spin reaches further, and the errors are larger: for Se⁺ in Si, in PBEsol, 512 sites on a mesh changed the nearest Si's coupling by about 20%, and a weaker one by over a factor of two. Each PAW file was tested on a few small radicals or free ions, against all-electron X2C in PySCF in the same functional, with the coupling's operator by our own code. Each isotope below has VASP's error in a for the worst test with s-like spin, and for the worst with pure p or d spin, whose a comes from polarisation alone, where there was such a test. Those errors are percentages of the all-electron HSE06 value, and a positive one lies on the side away from zero. With p or d spin, much of r²SCAN's and PBEsol's difference from HSE06 in a is this error in the core's treatment, so b and the atoms' spins compare the functionals more fairly. The field gradients weren't tested in that way. Quadrupole couplings of B, Zn, Ga, Ge and In may be somewhat off. Searching 61 defects again, with three times the random moves, found a lower state at 7 of their 183 stable charges (4%).", "definitions": "Couplings are for H = S·A·I, with the state's whole spin S, and include the sign of the isotope's magnetic moment. The isotropic part a is the contact term. The axial part b is half of the dipolar principal value of largest size, so an axial tensor has a + 2b along its axis and a − b across it. At g = 2, 28.0 MHz splits a line by 1 mT. Vzz is the electric field gradient's principal value of largest size, and η is |Vxx − Vyy|/|Vzz|. In the methods other than HSE06, b and Vzz are from the principal values whose axes lie nearest to HSE06's. An atom's spin is the net spin, in electrons, of all the space that is nearer to it than to any other atom, so a vacancy's is shared among its neighbours. The parts by angular momentum are those within its PAW sphere, which misses much of a diffuse orbital and can take in some of a neighbour's. Places are in Å from the defect's middle. They and the axes are in the Cartesian frame of the primitive cell below. A small v is a vacancy.", "structure_in_HSE06": {"in_words": "One O lies on a 3-fold site of N, with 2 Si at 1.64 Å. One C lies 0.84 Å from a 4-fold site of Si, with 3 N at 1.44 to 1.46 Å. Those two atoms are 2.79 Å apart.", "atoms_as_element_x_y_z_spin": ["O -1.15 0.79 0.00 0.00", "C 1.15 -0.79 0.00 0.64", "N 1.79 0.50 0.00 0.07", "N 0.64 -1.31 1.27 0.05", "N 0.64 -1.31 -1.27 0.05", "Si -0.80 2.39 0.00 0.00", "Si -2.59 0.00 0.00 0.00"]}, "spin_on_all_atoms_by_element": {"HSE06": {"C": 0.64, "N": 0.24, "O": 0.0, "Si": 0.11}, "DD-PBE0": {"C": 0.64, "N": 0.24, "O": 0.0, "Si": 0.11}, "r²SCAN": {"C": 0.65, "N": 0.23, "O": 0.0, "Si": 0.12}, "PBEsol": {"C": 0.56, "N": 0.29, "O": 0.0, "Si": 0.15}}, "isotopes": {"¹³C": {"I": "1/2", "γ/2π_MHz/T": 10.708, "natural_abundance_percent": 1.07, "tests_on_radicals": {"with s-like spin": {"all_electron_a_in_HSE06_MHz": 288, "VASP's_error_percent": {"HSE06": 1, "r²SCAN": 9, "PBEsol": 5}}, "with pure p spin": {"all_electron_a_in_HSE06_MHz": 83.2, "VASP's_error_percent": {"HSE06": 5, "r²SCAN": 40, "PBEsol": 19}}, "VASP's_error_in_b_in_HSE06_percent": 3}}, "¹⁷O": {"I": "5/2", "γ/2π_MHz/T": -5.774, "Q_barn": -0.0256, "natural_abundance_percent": 0.038, "tests_on_radicals": {"with s-like spin": {"all_electron_a_in_HSE06_MHz": -275, "VASP's_error_percent": {"HSE06": 3, "r²SCAN": 15, "PBEsol": 6}}, "with pure p spin": {"all_electron_a_in_HSE06_MHz": -58.8, "VASP's_error_percent": {"HSE06": 5, "r²SCAN": 69, "PBEsol": 19}}, "VASP's_error_in_b_in_HSE06_percent": 2}}, "²⁹Si": {"I": "1/2", "γ/2π_MHz/T": -8.465, "natural_abundance_percent": 4.6832, "tests_on_radicals": {"with s-like spin": {"all_electron_a_in_HSE06_MHz": -416, "VASP's_error_percent": {"HSE06": 1, "r²SCAN": -5, "PBEsol": 2}}, "with pure p spin": {"all_electron_a_in_HSE06_MHz": -145, "VASP's_error_percent": {"HSE06": 3, "r²SCAN": -15, "PBEsol": 8}}, "VASP's_error_in_b_in_HSE06_percent": -1}}, "¹⁴N": {"I": "1", "γ/2π_MHz/T": 3.078, "Q_barn": 0.02044, "natural_abundance_percent": 99.632, "tests_on_radicals": {"with s-like spin": {"all_electron_a_in_HSE06_MHz": 127, "VASP's_error_percent": {"HSE06": 2, "r²SCAN": 13, "PBEsol": 5}}, "with pure p spin": {"all_electron_a_in_HSE06_MHz": 26.2, "VASP's_error_percent": {"HSE06": 6, "r²SCAN": 67, "PBEsol": 22}}, "VASP's_error_in_b_in_HSE06_percent": 3}}}, "about_the_shells": "No symmetry was imposed on the runs. The approximate point group has those of the crystal's operations that keep the nearby atoms within 0.07 Å (0.2 Å in a flexible network, if its bonds match), and the main spins and their couplings within 15%, in HSE06 or on a mesh if one was run. Spins and tensors are averaged over it, since the supercell and its k-point often have less symmetry than the defect. Where they split like nuclei by more than that, the group found is too low. A shell is the nuclei of one element that lie about as far from the defect's middle and whose principal values match within about 5% of the largest, by symmetry or by chance. Its values are their mean, and its place, neighbours and axis are those of one of them. Only the defect's own atoms, those with the most spin and the most strongly coupled are given, and none that lies nearly as close to the defect's image in the next cell. The values are for one frozen structure, whose spin can be gathered on fewer atoms than ESR finds. A real centre that hops or tunnels between like distortions shows their average, and one on another of the host's sites may differ.", "approximate_point_group": "Cs", "shells": [{"nucleus": "¹³C", "count": 1, "role": "the defect's own and the one with the most spin in HSE06", "place_Å": "1.15 -0.79 0.00", "neighbours": "3 N at 1.44 to 1.46 Å", "spin_on_each_atom": {"HSE06": 0.643, "DD-PBE0": 0.644, "r²SCAN": 0.647, "PBEsol": 0.565}, "spin_in_its_sphere_in_HSE06": {"s": 0.04, "p": 0.382}, "isotropic_a_MHz": {"HSE06": 203, "DD-PBE0": 202, "r²SCAN": 257, "PBEsol": 158}, "core's_part_of_a_in_HSE06_MHz": -87.8, "axial_b_MHz": {"HSE06": 74.4, "DD-PBE0": 74.6, "r²SCAN": 77.8, "PBEsol": 64.9}, "principal_values_in_HSE06_MHz": [352, 130, 128], "axis_of_b_in_HSE06": "0.80 -0.60 0.00"}, {"nucleus": "¹⁷O", "count": 1, "role": "the defect's own", "place_Å": "-1.15 0.79 0.00", "from_the_nearest_atom_with_the_most_spin_Å": 2.79, "neighbours": "2 Si at 1.64 Å", "spin_on_each_atom": {"HSE06": 0.001, "DD-PBE0": 0.001, "r²SCAN": 0.001, "PBEsol": 0.002}, "isotropic_a_MHz": {"HSE06": 0.25, "DD-PBE0": 0.27, "r²SCAN": 0.17, "PBEsol": 0.25}, "core's_part_of_a_in_HSE06_MHz": 0.02, "axial_b_MHz": {"HSE06": -0.36, "DD-PBE0": -0.36, "r²SCAN": -0.41, "PBEsol": -0.31}, "principal_values_in_HSE06_MHz": [0.61, 0.6, -0.47], "axis_of_b_in_HSE06": "0.79 -0.61 0.00", "quadrupole_coupling_eQVzz/h_MHz": {"HSE06": -5.66, "DD-PBE0": -5.66, "r²SCAN": -5.51, "PBEsol": -5.33}, "η_in_HSE06": 0.19}, {"nucleus": "²⁹Si", "count": 2, "place_Å": "0.44 -0.38 2.78", "from_the_nearest_atom_with_the_most_spin_Å": 2.9, "neighbours": "4 N at 1.73 to 1.78 Å", "spin_on_each_atom": {"HSE06": 0.024, "DD-PBE0": 0.024, "r²SCAN": 0.026, "PBEsol": 0.03}, "spin_in_its_sphere_in_HSE06": {"s": 0.005, "p": 0.008, "d": 0.003}, "isotropic_a_MHz": {"HSE06": -43.5, "DD-PBE0": -43.1, "r²SCAN": -49.5, "PBEsol": -56.2}, "axial_b_MHz": {"HSE06": -3.12, "DD-PBE0": -3.1, "r²SCAN": -3.4, "PBEsol": -3.46}, "principal_values_in_HSE06_MHz": [-49.7, -40.9, -39.9], "axis_of_b_in_HSE06": "0.51 0.52 0.68"}, {"nucleus": "²⁹Si", "count": 2, "place_Å": "0.66 -3.06 -1.42", "from_the_nearest_atom_with_the_most_spin_Å": 2.72, "neighbours": "4 N at 1.72 to 1.76 Å", "spin_on_each_atom": {"HSE06": 0.011, "DD-PBE0": 0.011, "r²SCAN": 0.011, "PBEsol": 0.013}, "spin_in_its_sphere_in_HSE06": {"s": 0.004, "p": 0.004, "d": 0.002}, "isotropic_a_MHz": {"HSE06": -33.5, "DD-PBE0": -33.5, "r²SCAN": -34.9, "PBEsol": -39.1}, "axial_b_MHz": {"HSE06": -1.96, "DD-PBE0": -1.97, "r²SCAN": -2.01, "PBEsol": -1.93}, "principal_values_in_HSE06_MHz": [-37.4, -31.7, -31.3], "axis_of_b_in_HSE06": "0.55 0.82 0.18"}, {"nucleus": "¹⁴N", "count": 2, "place_Å": "0.64 -1.31 1.27", "from_the_nearest_atom_with_the_most_spin_Å": 1.46, "neighbours": "1 C at 1.46 Å and 2 Si at 1.76 to 1.78 Å", "spin_on_each_atom": {"HSE06": 0.054, "DD-PBE0": 0.054, "r²SCAN": 0.049, "PBEsol": 0.061}, "spin_in_its_sphere_in_HSE06": {"s": 0.001, "p": 0.014}, "isotropic_a_MHz": {"HSE06": 5.28, "DD-PBE0": 5.15, "r²SCAN": 8.87, "PBEsol": 8.01}, "core's_part_of_a_in_HSE06_MHz": -1.35, "axial_b_MHz": {"HSE06": 2.65, "DD-PBE0": 2.66, "r²SCAN": 2.56, "PBEsol": 2.5}, "principal_values_in_HSE06_MHz": [10.6, 2.74, 2.52], "axis_of_b_in_HSE06": "0.98 -0.18 -0.06", "quadrupole_coupling_eQVzz/h_MHz": {"HSE06": -3.57, "DD-PBE0": -3.57, "r²SCAN": -3.53, "PBEsol": -3.26}, "η_in_HSE06": 0.93}, {"nucleus": "¹⁴N", "count": 1, "place_Å": "1.79 0.50 0.00", "from_the_nearest_atom_with_the_most_spin_Å": 1.44, "neighbours": "1 C at 1.44 Å and 2 Si at 1.77 Å", "spin_on_each_atom": {"HSE06": 0.071, "DD-PBE0": 0.071, "r²SCAN": 0.066, "PBEsol": 0.077}, "spin_in_its_sphere_in_HSE06": {"s": -0.001, "p": 0.027}, "isotropic_a_MHz": {"HSE06": -3.24, "DD-PBE0": -3.29, "r²SCAN": -0.89, "PBEsol": -3.12}, "core's_part_of_a_in_HSE06_MHz": -2.69, "axial_b_MHz": {"HSE06": 3.89, "DD-PBE0": 3.89, "r²SCAN": 3.9, "PBEsol": 3.68}, "principal_values_in_HSE06_MHz": [-7.29, -6.97, 4.54], "axis_of_b_in_HSE06": "-0.69 0.72 0.00", "quadrupole_coupling_eQVzz/h_MHz": {"HSE06": -3.0, "DD-PBE0": -3.01, "r²SCAN": -3.01, "PBEsol": -2.67}, "η_in_HSE06": 0.95}, {"nucleus": "²⁹Si", "count": 2, "place_Å": "2.62 1.10 1.44", "from_the_nearest_atom_with_the_most_spin_Å": 2.79, "neighbours": "4 N at 1.72 to 1.77 Å", "spin_on_each_atom": {"HSE06": 0.013, "DD-PBE0": 0.013, "r²SCAN": 0.013, "PBEsol": 0.016}, "spin_in_its_sphere_in_HSE06": {"p": 0.003, "d": 0.004}, "isotropic_a_MHz": {"HSE06": -3.79, "DD-PBE0": -3.8, "r²SCAN": -4.42, "PBEsol": -4.88}, "axial_b_MHz": {"HSE06": -1.25, "DD-PBE0": -1.25, "r²SCAN": -1.28, "PBEsol": -1.42}, "principal_values_in_HSE06_MHz": [-6.29, -2.93, -2.16], "axis_of_b_in_HSE06": "-0.33 0.59 0.74"}, {"nucleus": "²⁹Si", "count": 2, "place_Å": "-0.76 2.36 -2.89", "from_the_nearest_atom_with_the_most_spin_Å": 4.68, "neighbours": "4 N at 1.73 to 1.74 Å", "spin_on_each_atom": {"HSE06": 0.002, "DD-PBE0": 0.002, "r²SCAN": 0.002, "PBEsol": 0.003}, "spin_in_its_sphere_in_HSE06": {"d": 0.001}, "isotropic_a_MHz": {"HSE06": -4.21, "DD-PBE0": -4.14, "r²SCAN": -5.15, "PBEsol": -7.54}, "axial_b_MHz": {"HSE06": 0.12, "DD-PBE0": 0.12, "r²SCAN": 0.13, "PBEsol": 0.13}, "principal_values_in_HSE06_MHz": [-4.35, -4.31, -3.98], "axis_of_b_in_HSE06": "0.73 -0.16 -0.66"}], "agreement_between_methods": {"about": "Each is against HSE06. The overlap is 1 − Σ|s − s′|/Σ(|s| + |s′|) over all atoms, and is 1 where their spins are the same. The counts and the mean are over the shells above that have a principal value of 5 MHz or more in HSE06, and the mean is of the changes' sizes, in the principal value whose axis lies nearest to that of HSE06's largest. DD-PBE0 has nearly HSE06's share of exact exchange in this host, so their agreement is little test.", "DD-PBE0": {"overlap_of_the_atoms'_spins": 1.0, "shells_with_the_same_sign_of_a": "6 of 6", "same_strongest_shell": true, "mean_change_in_the_largest_principal_value_percent": 0}, "r²SCAN": {"overlap_of_the_atoms'_spins": 0.98, "shells_with_the_same_sign_of_a": "6 of 6", "same_strongest_shell": true, "mean_change_in_the_largest_principal_value_percent": 18}, "PBEsol": {"overlap_of_the_atoms'_spins": 0.92, "shells_with_the_same_sign_of_a": "6 of 6", "same_strongest_shell": true, "mean_change_in_the_largest_principal_value_percent": 19}}, "host_crystal": {"space_group": "P6_3/m", "primitive_cell_Å": ["0.0000 0.0000 -2.9061", "3.8027 -6.5865 0.0000", "-7.6055 0.0000 0.0000"], "supercell_matrix": [[0, 2, 1], [0, 1, -1], [-4, -1, 0]], "nearest_image_Å": 13.2}, "run_times": ["a rough start in PBEsol or PBEsol+U, an HSE06 relaxation, and the couplings in HSE06 and then in the three other methods, in VASP (168 atoms): 4,357 s on 16 vCPUs (AMD EPYC)."]}